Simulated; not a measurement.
{"formula": "Ti2V2O7", "space_group": "C2/m", "property": "quasiparticle band gap", "method": {"name": "G₀W₀ from r²SCAN, without phonons or spin–orbit coupling, but for the values that name the coupling", "program": "VASP 6.6.1", "known_error": "In our tests on 16 magnetic insulators of 3d metals, G₀W₀ from r²SCAN missed the measured gap, mostly an optical one, by 0.35 eV on average and by 1.1 at worst, and was usually too narrow."}, "notes": ["The d orbitals of V are filled as in the ground state, but neither r²SCAN nor G₀W₀ has a U.", "Whether the gap is direct is judged in the zone of the magnetic cell, which is twice as large as the crystal's primitive cell and folds its bands.", "VASP gives the quasiparticle levels, in the ground state's magnetic order, and our own scripts extrapolate them in k-points and basis and interpolate them between k-points.", "The remaining notes are on the crystal's structure and ground state.", "r²SCAN+U can choose the wrong magnetic order, or give one to a crystal that really has none."], "caution": "Some of these results are doubtful; see the notes after them.", "values": {"band_gap_eV": 1.89, "gap_type": "indirect, but nearly direct", "least_direct_gap_eV": 1.92, "numerical_error_eV": 0.19, "band_gap_with_spin_orbit_eV": 1.89, "band_gap_in_r²SCAN_eV": 0.89, "quasiparticle_weight_at_valence_top": 0.66, "quasiparticle_weight_at_conduction_bottom": 0.66}, "structure": {"cell": {"a": 6.231, "b": 8.45, "c": 5.125, "beta": 98.86}, "sites": [["Ti", "4i", 0.2597, 0, 0.3989], ["V", "4g", 0, 0.3115, 0], ["O", "2c", 0, 0, 0.5], ["O", "4i", 0.4307, 0, 0.7421], ["O", "8j", 0.2333, 0.1845, 0.2061]], "relaxed_in": "r²SCAN+U (U = 1.4 eV on Ti and 1 eV on V)", "starting_structure": "a calculated one from the Alexandria database"}, "ground_state": {"method": "r²SCAN+U", "program": "our DFT code", "energy_above_hull_meV_per_atom": 89, "band_gap_eV": 1.49, "magnetic_order": "antiferromagnetic"}, "notes_on_the_results": {"notes": ["Other k-points, in another valley or along a flat band, lie so near an edge in energy that whether the gap is direct is too close to tell.", "By their charge within the atoms' spheres, the states at the top are 66% V d and 17% O p, and those at the bottom 63% V d and 17% Ti d. In these runs r²SCAN's own gap is 0.89 eV. The electrons' permittivity ε∞, in the RPA on r²SCAN's orbitals, is 5.6 on the finest mesh. The quasiparticles' weights Z are 0.66 at the top and 0.66 at the bottom.", "Convergence: meshes of 8 and 12 k-points, with the screening and the empty bands cut off at 100 eV, put the two edge states 1.98 eV apart. Extrapolating the mesh changes that by −0.03 eV, and extrapolating the basis by −0.06 eV. These steps are numerical, and only their sum is G₀W₀'s gap. The basis's effect was found on a coarse mesh, in the chemical cell with parallel spins, with cutoffs of up to 400 eV, and carried to these states by a fit on their orbitals. The gap's numerical error is about ±0.19 eV, mostly from the basis.", "With spin–orbit coupling and the spins along c, the gap is 1.89 eV. The shifts are those of like states in self-consistent r²SCAN+U, at the edges' k-points and others near them in energy. That run has a U of 4 eV, starts from the collinear filling of the d orbitals, and tries no other."]}, "run_times": {"this_property": ["Our DFT code, r²SCAN+U single point with band energies (22 atoms, 144 k-points, bands at 3 k-points, spin-polarised): 17 s on 16 vCPUs (AMD EPYC)."]}}